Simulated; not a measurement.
{"formula": "C10H16N2O4", "space_group": "P2_1/c", "property": "relaxed structure and formation energy", "method": {"name": "r²SCAN+rVV10", "program": "dft", "known_error": "On molecular and organic crystals with hydrogen in our tests, none with a Hubbard U, it put 14 formation energies 0.1 eV per atom below their measured enthalpies, and made volumes 5% too small, on average. Its competing phases and elements may have used any of our builds. Put on one zero, their energies agreed within 0.13 meV per atom in nine of ten, but about one magnetic run in fifty ended in another state."}, "notes": ["The hull is built from a list of measured and predicted phases of these elements, in the same method. Most of those were relaxed by a learned potential and then loosely by DFT, which in a few left the potential's cell as it was.", "The formation energy leaves out zero-point energy, which matters with so much hydrogen.", "The cohesive energy is relative to free atoms, and not to free molecules.", "An organic compound can lie far above the hull and still keep, since its bonds change only over high barriers.", "The groups are judged by their atoms' distances, and leave out bonds to metals.", "A label such as C1 counts that element's sites, in the structure's order.", "The formation energy is relative to graphite, H₂ molecules, O₂ molecules and N₂ molecules.", "Our list of phases has no other structure of this formula, so none was compared.", "In a crystal of molecules, the gap in r²SCAN+rVV10 was typically 35 to 45% narrower than by G₀W₀ in our tests."], "structure": {"cell": {"a": 4.962, "b": 5.232, "c": 21.865, "beta": 102.72}, "sites": [["C", "4e", 0.0533, 0.1956, 0.04], ["C", "4e", 0.103, 0.5629, 0.1848], ["C", "4e", 0.1897, 0.1686, 0.9914], ["C", "4e", 0.289, 0.7957, 0.1911], ["C", "4e", 0.4411, 0.6789, 0.639], ["H", "4e", 0.0643, 0.0746, 0.3569], ["H", "4e", 0.0115, -0.0452, 0.7256], ["H", "4e", 0.1025, 0.1456, 0.5723], ["H", "4e", 0.1701, 0.5283, 0.6915], ["H", "4e", 0.2208, 0.1104, 0.6811], ["H", "4e", 0.3442, 0.1955, 0.484], ["H", "4e", 0.299, -0.0301, 0.8912], ["H", "4e", 0.4421, 0.7945, 0.2356], ["O", "4e", 0.3914, -0.022, 0.854], ["O", "4e", 0.413, 0.6744, 0.0948], ["N", "4e", 0.1365, 0.5267, 0.4514]], "relaxed_in": "r²SCAN+rVV10", "before_relaxation": {"source": "a measured one from the Crystallography Open Database", "space_group": "P2_1/c", "cell": {"a": 4.873, "b": 5.438, "c": 23.481, "beta": 98.76}, "sites": [["C", "4e", 0.0461, 0.1786, 0.0385], ["C", "4e", 0.1252, 0.5005, 0.1865], ["C", "4e", 0.1831, 0.1696, 0.9914], ["C", "4e", 0.2957, 0.7293, 0.1891], ["C", "4e", 0.4365, 0.7286, 0.6373], ["H", "4e", 0.0237, 0.009, 0.3465], ["H", "4e", 0.0444, 0.0156, 0.7221], ["H", "4e", 0.0854, 0.191, 0.5654], ["H", "4e", 0.1743, 0.6281, 0.6935], ["H", "4e", 0.2432, 0.1423, 0.6823], ["H", "4e", 0.3124, 0.2045, 0.4864], ["H", "4e", 0.338, 0.006, 0.895], ["H", "4e", 0.4391, 0.7223, 0.2238], ["O", "4e", 0.405, 0.0299, 0.8578], ["O", "4e", 0.4066, 0.641, 0.0954], ["N", "4e", 0.1401, 0.509, 0.4527]]}}, "values": {"formation_energy_eV_per_atom": -0.36, "energy_above_hull_meV_per_atom": 155, "cohesive_energy_eV_per_atom": 4.59, "band_gap_eV": 3.23, "gap_is_direct": true, "least_direct_gap_eV": 3.23, "density_g_per_cm3": 1.37, "volume_Å3_per_atom": 8.65, "magnetic_order": "none", "covalent_groups_of_non_metals_per_formula_unit": {"C4H4N2": 1, "C3H6O2": 2}, "dimensions_of_bonding": 0, "is_polar": false, "nearest_neighbours_Å": {"H–O": 1.02, "C–H": 1.08, "C–O": 1.22, "C–N": 1.33}, "neighbours": {"C1 and C3": "1 H at 1.08 Å, 1 N at 1.33 Å and 1 C at 1.39 Å (N–C–C 121°)", "C2": "3 H at 1.09 Å and 1 C at 1.52 Å", "C4": "2 H at 1.09 Å (105° apart) and 2 C at 1.50 and 1.52 Å (C–C–C 114°)", "C5": "2 O at 1.22 and 1.33 Å (123° apart) and 1 C at 1.50 Å", "H1, H2, H3, H4, H5, H6 and H8": "1 C at 1.08 to 1.09 Å", "H7": "1 O at 1.02 Å, facing 1 N at 1.69 Å (O–H···N 177°)", "O1": "1 H at 1.02 Å and 1 C at 1.33 Å", "O2": "1 C at 1.22 Å", "N": "2 C at 1.33 Å (117° apart)"}, "lowest_mixture_of_other_formulas": [{"formula": "NH3·H2O", "space_group": "Pbca", "share_of_atoms": 0.438, "formation_energy_eV_per_atom": -0.675}, {"formula": "C", "share_of_atoms": 0.297}, {"formula": "H2O", "space_group": "R-3", "share_of_atoms": 0.188, "formation_energy_eV_per_atom": -1.067, "structure_is_from": "the Materials Project"}, {"formula": "CH4", "space_group": "I-43m", "share_of_atoms": 0.078, "formation_energy_eV_per_atom": -0.258, "structure_is_from": "the Materials Project"}], "energy_above_that_mixture_meV_per_atom": 155}, "measured": ["Measured at 180 K: a = 4.873 Å, b = 5.438 Å, c = 23.481 Å and β = 98.76° (Chemical communications (Cambridge, England), 2003; COD 7103922). The relaxed volume is 10.0% smaller. In the measured cell, the relaxed fractional coordinates put the farthest atom 0.55 Å from its measured place."], "notes_on_the_results": {"notes": ["DFT reaches this structure both by itself and after a learned potential has taken the relaxation's first steps. No distortion of lower symmetry was looked for, except any that an order of spins or orbitals brings, so the crystal may be unstable against one.", "Its volume ends 10% smaller and its cell's c ends 7% shorter than in the measured structure from which it began. The calculation leaves out thermal and zero-point expansion.", "The strongest bonds, judged by their lengths, form separate C₃H₆O₂ and C₄H₄N₂ groups, and the shortest contact between those is H–N at 1.69 Å. Between atoms other than H it is O–N at 2.70 Å.", "No moments survive from a start with parallel spins.", "The band gap is direct, at the zone-boundary point k = (0, 0.5, 0). The valence bands are as high at a point near k = (0.02, 0.4, 0.14), to within 0.01 eV. The conduction bands are as low at the zone-boundary point k = (0, 0.5, 0.5), to within 0.01 eV. Here k is in the reciprocal axes of the conventional cell."]}, "run_times": {"relaxation_and_ground_state": ["The learned potential PET-MAD, first guess at the structure, which DFT may not use (64 atoms): 38 s on 4 vCPUs (AMD EPYC).", "r²SCAN+rVV10 single point, 2 runs (64 atoms, spin-polarised): 16 s (18 k-points) and 20 s (25 k-points) on 16 vCPUs (Intel Xeon).", "r²SCAN+rVV10 relaxation, 5 runs (64 atoms): from 9 s (24 k-points, 2 steps) to 74 s (18 k-points, 15 steps) on 16 vCPUs, summing to 1.9 min.", "r²SCAN+rVV10 single point with band energies, 3 runs (64 atoms, 24 k-points): from 6 s (bands at 20 k-points) to 13 s (bands at 34 k-points) on 16 vCPUs, summing to 30 s.", "Together these used 51 vCPU-minutes."]}}